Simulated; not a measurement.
{"formula": "ZnSiN2", "space_group": "Pna2_1", "property": "relaxed structure and ground state", "method": {"name": "vdW-DF3-opt2", "program": "VASP 6.6.1", "in_general": "The crystal is relaxed with density functional theory in VASP, a plane-wave PAW code, using vdW-DF3-opt2, a nonlocal van der Waals functional, with spin. DFT starts from a learned potential's guess (PET-MAD or PET-OMat) where that lies near the starting structure, and from the starting structure too where the guess goes far. A few collinear magnetic orders are tried wherever a moment survives, and the relaxation keeps the starting symmetry unless such an order lowers it. All this is at 0 K, for perfectly ordered crystals, without zero-point energy, spin–orbit coupling or a Hubbard U. VASP gives the energies, forces and stresses, and our own optimiser moves the atoms and the cell, with the stress corrected for the finite cutoff."}, "structure": {"cell": {"a": 5.254, "b": 6.266, "c": 5.047}, "sites": [["Zn", "4a", 0.0839, 0.1247, 0], ["Si", "4a", 0.073, 0.6251, 0.0001], ["N", "4a", 0.0561, 0.5995, 0.3462], ["N", "4a", 0.1071, 0.1512, 0.4038]], "relaxed_in": "vdW-DF3-opt2", "starting_structure": "a calculated one from the Materials Project", "before_relaxation": {"space_group": "Pna2_1", "cell": {"a": 5.239, "b": 6.252, "c": 5.025}, "sites": [["Zn", "4a", 0.0835, 0.1244, 0], ["Si", "4a", 0.0727, 0.6251, 0.0006], ["N", "4a", 0.0557, 0.5985, 0.3462], ["N", "4a", 0.108, 0.1522, 0.4054]]}}, "values": {"volume_Å3_per_atom": 10.38, "density_g_per_cm3": 4.86, "formation_energy_eV_per_atom": -0.928, "band_gap_eV": 3.37, "least_direct_gap_eV": 3.6, "magnetic_order": "none"}, "notes_on_the_results": {"notes": ["Relaxed ZnSiN₂: space group Pna2_1, 16 atoms in the primitive cell, 10.38 Å³ per atom, 4.86 g/cm³", "Neighbours: Zn has 4 N (1 at 2.03, 2 at 2.05 and 1 at 2.06 Å) [ZnN₄ tetrahedron, angles 105 to 117°]. Si has 4 N (1 at 1.74 and 3 at 1.76 Å) [SiN₄ tetrahedron]. N1 has 2 Si at 1.74 and 1.76 Å (122° apart) and 2 Zn at 2.03 and 2.05 Å. N2 has 2 Si at 1.76 Å (121° apart) and 2 Zn at 2.05 and 2.06 Å. The shortest Zn–Si distance is 3.01 Å, Si–Si 3.06 Å and Zn–Zn 3.06 Å.", "Formation energy: −0.928 eV per atom, from hcp Zn (space group P6_3/mmc), Si (space group Fd-3m) and N₂ molecules.", "Magnetism: no moments survive from a start with parallel spins.", "Band gap (vdW-DF3-opt2): 3.37 eV, indirect, from the zone-boundary point k = (0, 0.5, 0.5) to Γ. The least direct gap is 3.60 eV, at Γ. Here k is in the reciprocal axes of the conventional cell."]}, "run_times": {"this_calculation": ["VASP, vdW-DF3-opt2 single point, 2 runs (16 atoms): 34 s (36 k-points, spin-polarised, light settings) and 47 s (120 k-points) on 32 vCPUs (AMD EPYC).", "The learned potential PET-OMat, finite-difference Hessian to precondition DFT's relaxation (16 atoms): 10 s on 4 vCPUs (AMD EPYC).", "VASP, vdW-DF3-opt2 relaxation (16 atoms, 36 k-points, 3 steps): 73 s on 32 vCPUs (AMD EPYC).", "VASP, vdW-DF3-opt2 single point with band energies (16 atoms, 72 k-points, bands at 116 k-points): 93 s on 32 vCPUs (AMD EPYC).", "Together these used 2.2 vCPU-hours."]}}